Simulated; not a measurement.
{"step": "cyclo[C(CH3)(SiI3)CHCHCHCH]* → cyclo[C(CH3)(SiI2)CHCHCHCH]* + I*", "face": "ScSi(010)", "about": "Part of a network of reactions for the thermal atomic layer deposition of ScSi on itself. The slab was cut from the crystal at rev-vdW-DF2's lattice (a = 3.975, b = 9.870, c = 3.658 Å), and is 7.6 Å thick, with its lowest 50% of atoms held and Sc and Si outermost. In rev-vdW-DF2 it had the lowest surface energy of 26 endings of 9 low-index faces that aren't polar, each in its smallest cell, at chemical potentials midway between those of the film's equilibria with its two neighbouring solids. In rev-vdW-DF2's tests of this slab with Cl, CO and an adatom, a finer k-mesh than the energies' moved an energy of adsorption by up to 0.01 eV (0.6%), a wider cell (where the site was the same) by 0.007 eV (0.3%), and more held layers by 0.02 eV (1.1%), where the percentages are of those energies' mean size. Its low work function can bring the program's warning of density in the vacuum, but 7.5 Å more vacuum moved the energies of HN(CH₃)₂, CH₃ and Br by at most 0.001 eV (0.1% of their binding).", "method": "Plane-wave PAW DFT in our DFT code. rev-vdW-DF2 made the structures and vibrations, from starts that learned potentials proposed, and r²SCAN+rVV10, optB88-vdW and RPBE are single points on those structures. optB88-vdW is close kin to rev-vdW-DF2, so their agreement shows little, and RPBE has no dispersion, so it binds large fragments too weakly. A star marks what is adsorbed. Each fragment is alone in its cell on a clean face, where a film that grows is crowded and rough. Energies are electronic, with no zero-point energy unless they say so. The slab is Sc44Si44, with its lowest 44 atoms held, in a cell of 1.60 nm² by 27.5 Å, with a dipole correction. Its k-mesh is 2×2 shifted for structures and 2×2 shifted for energies, which are extrapolated from a Gaussian smearing of 0.2 eV. Each energy had a search for lower electronic states. rev-vdW-DF2's also tested for a magnet, and the other methods have spin only where it found one. Wavenumbers are with the slab held still, so by the reduced mass the stretch of a bond to one of its atoms is too low, by up to about half where that atom is much the lighter. Reactants and products are each at their lowest found, and apart, from runs that aren't among those timed here. For a metal complex that any cycle doses, a whole silane, H2, O2, O3 and N2O, that is only among the forms in which it lands from the gas. Free molecules and solids were relaxed in rev-vdW-DF2 too, in cells and meshes of their own, and each method has one cutoff for them and the slab. Atoms count as bonded within 1.22 times the sum of their covalent radii plus 0.1 Å, and hollows of different stacking aren't told apart.", "search": "The learned potential PET-MAD began 18 scans and 40 guesses with the bonds half made, and refined the lowest, which it also tried at 24 other places. Another learned potential climbed from 32 copies of the lowest tops. DFT tried 3 of the lowest paths, and a lower one may exist. Moves between sites and conformers are taken to be faster than the step. One calculator jumped between all these structures, which is the likely cause of any warning on its trajectory's energy.", "known_errors": ["Against 15 barriers of small molecules on Ru, Rh, Ir and NiAl, derived from measurements (three are those of functionals that match molecular beams, one of them RPBE), the mean absolute error was 0.41 eV (46% of the mean size) in rev-vdW-DF2, 0.50 (55%) in r²SCAN+rVV10, 0.35 (39%) in optB88-vdW and 0.16 (18%) in RPBE. On average rev-vdW-DF2 put the 7 from the gas 0.56 eV (77%) too low, the 5 splittings on the surface 0.29 eV (31%) too low and the 3 recombinations 0.28 eV (22%) too high. In rev-vdW-DF2, 29 differences between them of over 0.2 eV (0.87 on average) were 58% off, and 86% had the right sign. So rev-vdW-DF2 missed our pass mark (0.2 eV and 25%, with differences under 50% off and 85% right in sign). RPBE met it. Trends between faces are barely tested. No measured case had a halogen, a precursor or a large ligand, or was on Mo or a silicide.", "A random 162 steps were searched again on PET-MAD alone, about three times as hard and from another seed. In rev-vdW-DF2 its top was over 0.1 eV lower (about 14% of a typical barrier) in 24, and that much higher in 11. Only 10 of the lower ones were converged saddles that lead to the products, and those were at most 0.5 eV lower.", "As a test of the program alone, VASP made r²SCAN+rVV10 single points on the same structures for 1099 steps of smaller fragments without spin. Its barriers differed from our DFT code's by a mean 0.004 eV (0.6% of their mean size), and by at most 0.03."], "outcome": "On the lowest proposed path DFT found no saddle, and its start relaxed straight to the products. The top is no stationary point: DFT relaxed it with its reacting coordinates held where PET-MAD's path was highest, and with springs on any other bond within the adsorbate that was about to part. Its distances from the slab were held too, as a first relaxation slid away from that point or was otherwise unsound.", "in_rev-vdW-DF2": {"apart": {"cyclo[C(CH3)(SiI2)CHCHCHCH]*": "I to 1 Sc; I to 2 Sc; C to 1 Sc", "I*": "I to 2 Sc"}, "along_the_path": {"top": {"eV_against_the_top_on_the_structures_mesh": 0.0, "parting_Si6–I7_Å": 2.68, "bonded": "C to 1 Sc (×3); H to 1 Sc; I to 1 Sc"}, "after": {"eV_against_the_top_on_the_structures_mesh": -1.99, "parting_Si6–I7_Å": 5.04, "bonded": "C to 1 Sc (×2); I to 2 Sc (×2)"}}, "at_the_top": {"bonds_to_the_slab_Å": {"C1–Sc(s)": [2.7], "H4–Sc(s)": [2.29], "I7–Sc(s)": [2.96], "C14–Sc(s)": [2.7], "C16–Sc(s)": [2.42]}, "own_bonds_Å": {"C1–C5": 1.53, "C5–Si6": 2.07, "Si6–I7": 2.68, "Si6–I8": 2.55, "Si6–I9": 2.53, "C5–C10": 1.47, "C10–C12": 1.38, "C12–C14": 1.42, "C5–C16": 1.49, "C14–C16": 1.4}, "bader_charge_e": -1.07, "bader_charges_e": {"C1": -0.05, "C5": -0.38, "Si6": 1.18, "I7": -0.52, "I8": -0.43, "I9": -0.42, "C10": -0.07, "C12": -0.03, "C14": -0.14, "C16": -0.26}, "work_function_eV": {"clean": 2.94, "with_it": 4.13}, "d_band_centre_of_the_bonded_atoms_when_clean_eV": 1.38, "largest_move_of_a_slab_atom_Å": 0.2, "wavenumbers_cm-1": "19i 11 19 26 32 34 44 59 68 73 82 96 123 158 221 232 303 318 351 367 477 557 573 618 655 701 741 803 872 876 931 1024 1037 1046 1067 1158 1190 1258 1304 1356 1384 1432 1457 1498 2757 2842 2971 2978 3071 3112 3130", "structure_Å": "C1 0.00 0.00 2.72; H2 -0.57 0.78 2.16; H3 0.55 0.53 3.51; H4 0.78 -0.52 2.11; C5 -1.00 -1.00 3.30; Si6 0.21 -2.27 4.40; I7 2.44 -2.90 3.05; I8 -1.07 -4.42 4.88; I9 1.10 -1.06 6.44; C10 -2.04 -0.45 4.18; H11 -1.85 0.32 4.93; C12 -3.25 -1.06 3.92; H13 -4.18 -0.87 4.45; C14 -3.08 -2.00 2.86; H15 -3.81 -2.78 2.60; C16 -1.76 -1.93 2.40; H17 -1.27 -2.75 1.87; Sc(s) 0.19 0.29 0.05; Sc(s) 2.54 -2.90 0.09; Sc(s) -2.74 -1.81 0.20"}}, "notes": ["cyclo[C(CH3)(SiI3)CHCHCHCH]* has no energy, as it relaxed to cyclo[C(CH3)CH(SiI2)CHCHCH]* + I*.", "Whatever has over nine atoms other than H is in a wider cell than the rest. Each energy is taken against its own cell's clean slab."], "doubts": ["Some of these results are doubtful; see the notes after them."], "notes_on_the_results": {"doubts": ["cyclo[C(CH3)(SiI2)CHCHCHCH]* has a pose 0.57 eV lower in rev-vdW-DF2 that counts as broken, though its Si–I distance is only 3.36 Å, so its energy depends on where a bond is taken to end.", "On PET-MAD the molecule broke as it landed in 80 of 112 tries, so it probably also has a faster way to split than this one."]}, "run_times": ["a search for a fragment's poses with the learned potential PET-MAD (105 atoms): 1,550 s on 16 vCPUs (AMD EPYC).", "a search for a step's saddles with the learned potential PET-MAD (105 atoms): 1,491 s on 16 vCPUs (Intel Xeon).", "rev-vdW-DF2 search for a saddle and its ends in our DFT code, with the learned potential PET-MAD choosing the steps, 3 runs (105 atoms): 436 to 1,349 s each on 16 vCPUs (AMD EPYC, Intel Xeon).", "rev-vdW-DF2 relaxation of a slab in our DFT code (88 atoms): 95 s on 16 vCPUs (Intel Xeon).", "rev-vdW-DF2 single point on a slab in our DFT code, with a search for lower electronic states, 3 runs (88 to 105 atoms): 34 to 341 s each on 16 vCPUs (AMD EPYC, Intel Xeon).", "r²SCAN+rVV10 single point on a slab in our DFT code, with a search for lower electronic states, 2 runs (88 to 105 atoms): 173 to 346 s each on 16 vCPUs (Intel Xeon).", "optB88-vdW single point on a slab in our DFT code, with a search for lower electronic states, 2 runs (88 to 105 atoms): 49 to 65 s each on 16 vCPUs (AMD EPYC, Intel Xeon).", "RPBE single point on a slab in our DFT code, with a search for lower electronic states, 2 runs (88 to 105 atoms): 48 to 110 s each on 16 vCPUs (Intel Xeon).", "searches for saddles and their ends with a learned potential, and not DFT (105 atoms): 40 s on one shared H100.", "rev-vdW-DF2 relaxation of a held top in our DFT code, with the learned potential PET-MAD choosing the steps (105 atoms): 175 s on 16 vCPUs (AMD EPYC).", "rev-vdW-DF2 force constants of an adsorbate by finite differences in our DFT code, 3 runs (105 atoms): 1,024 to 1,159 s each on 16 vCPUs (Intel Xeon)."]}